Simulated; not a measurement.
{"formula": "(O2)Sb(Cl2)F6", "space_group": "P-1", "property": "refractive index and optical absorption", "method": {"name": "r²SCAN+rVV10 by independent particles, moved to HSE06's gap, without excitons, local fields, phonons or spin–orbit coupling", "program": "dft", "known_error": "We have no test on magnets, and in our tests on 54 other crystals with direct gaps over 1.2 eV, it missed the refractive index measured below the gap by 3% on average."}, "notes": ["In a magnet one shift for all transitions is crude, and those within an ion's own shell, which colour many such crystals, are missing. If p, d or f levels of Sb form a band edge, spin–orbit coupling mixes them, which can brighten a weak or forbidden transition, though not one that parity forbids, and can shrink the spread between polarisations.", "Local fields, which are strong in an O–O pair, would lower the index most along its bond, and can halve the birefringence.", "The onsets rest on HSE06's gap, which is too narrow in such crystals, and leave out excitons, which lower a real edge and so take back much of that error, or reverse it. In our two tests, that gap lay 0.3 and 0.4 eV above the measured edge of absorption.", "Coordinates of k are in the reciprocal axes of the conventional cell.", "The remaining notes are on the crystal's structure and ground state.", "Where the moments lie on non-metals, the gap in r²SCAN+rVV10 can be far narrower than a hybrid functional's.", "r²SCAN+rVV10 can choose the wrong magnetic order, or give one to a crystal that really has none."], "caution": "Some of these results are doubtful; see the notes after them.", "structure": {"cell": {"a": 5.139, "b": 6.471, "c": 11.25, "alpha": 74.79, "beta": 80.46, "gamma": 82.63}, "sites": [["Sb", "1a", 0, 0, 0], ["Sb", "1g", 0, 0.5, 0.5], ["Cl", "2i", 0.3725, 0.2993, 0.175], ["Cl", "2i", 0.3888, 0.5403, 0.775], ["O", "2i", 0.2873, 0.9063, 0.6403], ["O", "2i", 0.4313, -0.002, 0.6739], ["F", "2i", 0.0749, 0.0459, 0.1513], ["F", "2i", 0.0754, 0.3951, 0.6668], ["F", "2i", 0.1616, 0.7161, 0.0389], ["F", "2i", 0.2079, 0.2606, 0.4558], ["F", "2i", 0.296, 0.6624, 0.4584], ["F", "2i", 0.3244, 0.1026, 0.9145]], "relaxed_in": "r²SCAN+rVV10", "starting_structure": "a calculated one from the Materials Cloud three-dimensional crystals database, as copied in the data set Massive Atomic Diversity"}, "values": {"refractive_index_at_long_wavelengths": 1.72, "electronic_permittivity": 2.96, "refractive_index_at_589_nm": 1.87, "refractive_index_at_589_nm_by_polarisation": {"at 43° from c": 1.48, "at 36° from a": 1.88, "at 45° from b": 2.19}, "birefringence_at_long_wavelengths": 0.458, "birefringence_at_589_nm": 0.716, "abbe_number": null, "onset_of_direct_absorption_at_1_per_μm_eV": 2.15, "onset_above_band_gap_eV": 0.06, "onset_of_direct_absorption_at_10_per_μm_eV": 3.04, "direct_absorption_at_589_nm_per_μm": 0.26, "efficiency_of_an_ideal_solar_cell_0.5_μm_thick_by_direct_absorption_percent": 6.8}, "ground_state": {"method": "r²SCAN+rVV10", "program": "dft", "energy_above_hull_meV_per_atom": 0, "magnetic_order": "antiferromagnetic", "kind_of_order_is_decided_in_this_method": false}, "notes_on_the_results": {"notes": ["Every transition is moved up by 1.01 eV, which makes the least direct gap 2.10 eV, as in HSE06. That is also its band gap, to within 0.02 eV.", "The transition across r²SCAN+rVV10's least direct gap, at the zone-boundary point k = (0.5, 0, 0), is forbidden or nearly so: its Kane energy 2|p|²/m is under 0.01 eV. No transition at that point up to 3.0 eV higher has a mean Kane energy of 1 eV.", "Some polarisation reaches 1 per μm at 2.13 eV, but from 2.26 to 2.69 eV none does, and only at 4.10 eV do they all. The first polarisation lies at 17° from a and the last at 45° from c, 60° apart. In between, the strongest absorption falls back to 0.00 per μm, at 2.88 eV.", "Up to 9 eV, the mean ε₂, smoothed by 0.1 eV, has 5 peaks, of which the lowest in energy and the most prominent are 5.9 at 3.2 eV, 3.9 at 3.9 eV, 1.4 at 6.4 eV and 1.8 at 7.0 eV.", "Light of 589 nm lies above the direct gap, so the index there is the real part of a complex one, which we haven't tested and which can change fast with the wavelength. The mean index rises by 0.1429 from 656 to 486 nm, for an Abbe number of 6.1, which doesn't count, since the crystal absorbs at or near those wavelengths.", "Sunlight (AM1.5G) offers 12.7 mA/cm² above the band gap of 2.09 eV, of which a film 500 nm thick on a mirror, with no reflection at its front, absorbs 4.2. With only the radiative loss of a perfect absorber with that gap, a film's efficiency would be 6.8%.", "A weaker band lies below the main absorption, and the onset at 1 per μm may be either's.", "The remaining notes are on the crystal's structure and ground state.", "The magnetic order is undecided, since the lowest states are too close to rank with confidence."]}, "run_times": {"this_property": ["HSE06 single point with band energies (22 atoms, 24 k-points, bands at 4 k-points, spin-polarised): 82 s on 16 vCPUs (AMD EPYC).", "r²SCAN+rVV10 single point with independent-particle optics (22 atoms, 120 k-points, 60-point k-mesh for the optics, 156 bands, k·p interpolation between the k-points, spin-polarised): 1.7 min on 16 vCPUs (AMD EPYC).", "r²SCAN+rVV10 single point with independent-particle optics (22 atoms, 120 k-points, 1 k-point for the optics, 30 empty bands, spin-polarised): 2.5 min on 16 vCPUs (AMD EPYC).", "Together these used 89 vCPU-minutes."]}}